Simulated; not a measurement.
{"series": "The residual resistivity of Cu (fcc) with O between the sites", "what_changes": "their number", "about": "These values are gathered from the members' own records, and the series may have further members that aren't given here. A pair of members is compared in the methods that have both. The methods disagree on it if two put it in opposite orders, each by more than any stated margin, and it's otherwise too close to tell if one is within that margin. Signs are counted likewise. A percentage is null where the mean size is within the margin. Agreement between methods doesn't show that they're right.", "quantities": [{"quantity": "the residual resistivity, in µΩ·cm", "methods_and_checks": ["The Kubo–Greenwood formula on plane-wave DFT in VASP, with our own extrapolation from an added scattering rate η to none, in three random supercells of about 200 sites, with their atoms at rest after relaxations by a learned potential and then PBEsol. That potential alone chose the place between the sites. The cells' scatter leaves a value unsure by several per cent or more, in all the methods alike, so close members' order is unsure. We didn't calculate whether a crystal would hold so much disorder. We compared about 680 of our results with about 3 defects for each 100 sites, in PBEsol, with the dilute limit by another method and program, which they needn't match exactly. In hosts with ample carriers, about 530 defects with no spin gave a median of 0.99 times that limit, with four fifths between 0.78 and 1.22 times, and all between 0.3 and 2.5. Another 70 weak scatterers, whose limit is under 5 µΩ·cm, gave 0.8 to 2.3 times, and 34 that were run with spin 0.2 to 1.9. In semimetals and other hosts with few carriers, 46 gave 0.1 to 3.3 times. That leaves out the cases that we call unresolved and ten whose guests lay in another place, and no larger amount was compared. The functionals share these errors, so their spread is no bound on them. This method narrowly passed its lab check on crystals. r²SCAN (or PBEsol, for three with moments) was off by a factor of 1.32 on average, where our limit for passing is 1.35, against the measured residual resistivities of 21 crystals with 2 to 26% of vacancies or solutes. It gave 0.6 to 1.3 times the measured value, but 3.5 times for one nitride whose perfect crystal is unstable. It put in the right order all ten pairs that differ only in amount, and whose measured values differ by over 20%. None had interstitials or exchanged atoms, and none was of NiAl, TiN, Ru, Mo, Rh or Ir."], "members": [{"member": "2.9 for each 100 of all its sites", "r²SCAN": 18.7, "PBEsol": 18.5, "LDA": 18.6}, {"member": "5.8 for each 100 of all its sites", "r²SCAN": 39.1, "PBEsol": 38.7, "LDA": 38.7}, {"member": "12.0 for each 100 of all its sites", "r²SCAN": 96.7, "PBEsol": 93.8, "LDA": 94.0}], "agreement": {"margin": 2.0, "all methods": {"on_each_member's_sign": {"agree": 3, "disagree": 0}, "on_each_pair's_order": {"agree": 3, "disagree": 0}}, "PBEsol against r²SCAN": {"on_each_member's_sign": {"agree": 3, "disagree": 0}, "on_each_pair's_order": {"agree": 3, "disagree": 0}, "mean_difference": -1.17, "mean_absolute_difference_as_percent_of_the_mean_size": 2.3, "mean_absolute_difference_in_changes_between_members_as_percent_of_their_mean_size": 3.5}, "LDA against r²SCAN": {"on_each_member's_sign": {"agree": 3, "disagree": 0}, "on_each_pair's_order": {"agree": 3, "disagree": 0}, "mean_difference": -1.07, "mean_absolute_difference_as_percent_of_the_mean_size": 2.1, "mean_absolute_difference_in_changes_between_members_as_percent_of_their_mean_size": 3.3}}}]}